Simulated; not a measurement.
{"formula": "Ag2Te4O11", "space_group": "P-1", "property": "Bader charges", "method": {"name": "r²SCAN, with Bader's analysis of the density", "program": "our DFT code", "known_error": "In our tests on over 100 crystals, our DFT code's and VASP's mean charges of an element differed by 0.01 e in the median, and by about 0.3 e at most, in perchlorates, where our DFT code's match a calculation with all the electrons."}, "notes": ["Sites are numbered by element in the order of the structure's list, and are given only where an element's atoms differ by 0.05 e or more.", "A Bader charge is not an oxidation state: in a salt it's usually smaller, and in an alloy it also counts how the atoms share the space.", "Our own script averages the atoms' charges, and gives any maximum of the density on a bond between two like atoms of a non-metal or metalloid to those atoms.", "The values leave out spin–orbit coupling.", "The remaining notes are on the crystal's structure and ground state.", "r²SCAN puts Cu's and Ag's filled d levels too high, so such a compound's gap is typically 0.8 to 1.5 eV too narrow, and can close."], "structure": {"cell": {"a": 7.303, "b": 7.401, "c": 9.671, "alpha": 95.39, "beta": 93.33, "gamma": 119.51}, "sites": [["Ag", "2i", 0.0106, 0.3239, 0.1489], ["Ag", "2i", 0.2302, 0.2207, 0.4883], ["Te", "2i", -0.0041, 0.181, 0.8285], ["Te", "2i", 0.2247, 0.7145, 0.4985], ["Te", "2i", 0.4862, 0.6876, 0.8102], ["Te", "2i", 0.4892, 0.1921, 0.8135], ["O", "2i", 0.0592, 0.8013, 0.3625], ["O", "2i", 0.079, 0.4402, 0.3991], ["O", "2i", 0.2048, 0.1067, 0.7412], ["O", "2i", 0.2151, 0.5031, 0.8612], ["O", "2i", 0.2324, 0.1339, 0.235], ["O", "2i", 0.2297, 0.7325, 0.123], ["O", "2i", 0.3866, 0.8908, 0.7995], ["O", "2i", 0.3923, 0.1825, 0.9971], ["O", "2i", 0.3938, 0.5932, 0.6152], ["O", "2i", 0.4109, 0.5079, 0.1687], ["O", "2i", 0.4656, 0.8118, 0.3811]], "relaxed_in": "r²SCAN", "starting_structure": "a calculated one from the Materials Project"}, "values": {"mean_charges_e": {"Ag": 0.74, "Te": 2.97, "O": -1.21}, "charges_of_unlike_sites_e": {"Te1": 2.49, "Te2": 2.48, "Te3": 3.44, "Te4": 3.46}, "mean_basin_volumes_Å3": {"Ag": 18.3, "Te": 11.8, "O": 12.8}}, "ground_state": {"method": "r²SCAN", "program": "our DFT code", "energy_above_hull_meV_per_atom": 0, "magnetic_order": "none"}, "run_times": {"this_property": ["Our DFT code, r²SCAN single point with Bader charges (34 atoms, 100 k-points): 31 s on 16 vCPUs (AMD EPYC)."]}}